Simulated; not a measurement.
{"formula": "HfNiBi", "space_group": "Pmma", "property": "band gap", "method": {"name": "HSE06, without phonons or spin–orbit coupling", "program": "dft", "known_error": "In our tests HSE06 closed several narrow gaps, of up to 0.3 eV, and an optical one of 0.75 eV. A zero can also be false where the real crystal has a lower symmetry."}, "values": {"band_gap_eV": 0.0, "band_gap_with_spin_orbit_eV": null}, "structure": {"cell": {"a": 4.009, "b": 3.237, "c": 10.079}, "sites": [["Hf", "2e", 0.25, 0, 0.1374], ["Ni", "2f", 0.25, 0.5, 0.9305], ["Bi", "2f", 0.25, 0.5, 0.6621]], "relaxed_in": "r²SCAN+rVV10", "starting_structure": "a calculated one from the Alexandria database"}, "ground_state": {"method": "r²SCAN+rVV10", "program": "dft", "energy_above_hull_meV_per_atom": 0, "band_gap_eV": 0.0, "band_gap_with_spin_orbit_eV": 0.0, "magnetic_order": "none"}, "notes_on_the_results": {"notes": ["HSE06 with spin–orbit coupling wasn't run, since so plain a metal would have no gap with it either."]}, "run_times": {"this_property": ["HSE06 single point with band energies (6 atoms, 120 k-points, bands at 13 k-points): 97 s on 16 vCPUs (AMD EPYC)."]}}